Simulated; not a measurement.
{"formula": "Ta7Ir6B8", "space_group": "P6/m", "property": "Mössbauer parameters", "of": {"nucleus": "193Ir"}, "method": {"name": "r²SCAN", "program": "dft", "known_error": "These runs use's own PAW data, which differ from the ground state's."}, "notes": ["Spin–orbit coupling is left out, which can move the gradients at and beside Ta and Ir. In our tests it moved some heavy elements' by next to nothing, and Bi's in Bi₂Se₃ by over half."], "structure": {"cell": {"a": 9.228, "c": 3.384}, "sites": [["Ta", "1a", 0, 0, 0], ["Ta", "6j", 0.0818, 0.3607, 0], ["Ir", "6k", 0.1542, 0.6407, 0.5], ["B", "2c", "1/3", "2/3", 0], ["B", "6k", 0.0683, 0.8428, 0.5]], "relaxed_in": "r²SCAN", "starting_structure": "a calculated one from the Materials Cloud three-dimensional crystals database, as copied in the data set Massive Atomic Diversity"}, "values": {"sites": {"Ir": {"isomer_shift_mm_per_s": 0.39, "quadrupole_splitting_mm_per_s": -0.97, "Vzz_1e21_V_per_m2": -5.86, "asymmetry": 0.7, "Vzz_axis": "at right angles to c"}}}, "ground_state": {"method": "r²SCAN", "program": "dft", "energy_above_hull_meV_per_atom": 68, "magnetic_order": "none"}, "notes_on_the_results": {"notes": ["The parameters are for atoms at rest. Velocities are for the γ ray of 73 keV. The splitting has the sign of eQVzz, for the ground level's tabulated quadrupole moment Q of +751 mb (Stone, IAEA, INDC(NDS)-0833, 2021).", "By Löwdin's projections in the DFT code, Ir's d orbitals hold 7.84 electrons, and dxy + dx²−y² − (dxz + dyz)/2 − dz² is +0.08, with z along the axis of Vzz. These counts move charge from anions to cations, so they compare only between sites with like neighbours, and to about 0.03 electron. A positive imbalance makes Vzz more positive, but uneven p orbitals, which aren't counted, often outweigh it.", "The isomer shift is against Ir metal, from the density at the nucleus by a straight line that is fitted to the measured shifts of 7 sites. So few sites make the known error itself unsure, and five of them are complex ions, which we calculated in salts of our own choice."]}, "run_times": {"this_property": ["r²SCAN single point with electric field gradients (21 atoms, 931 k-points): 2.6 min on 4 vCPUs (Intel Xeon).", "r²SCAN single point with electric field gradients on a coarser k-mesh as a check (21 atoms, 540 k-points): 1.8 min on 4 vCPUs (Intel Xeon).", "r²SCAN single point (21 atoms, 540 k-points): 17 s on 16 vCPUs (Intel Xeon).", "Together these used 22 vCPU-minutes."]}}